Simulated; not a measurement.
{"formula": "Ba2CuO2F", "space_group": "R-3m", "property": "band gap", "method": {"name": "HSE06, without phonons or spin–orbit coupling, but for the values that name the coupling", "program": "dft", "known_error": "In our tests on 80 compounds of Cu or Ag, HSE06 missed the measured gap by 0.35 eV on average, and was usually too narrow."}, "notes": ["Coordinates of k are in the reciprocal axes of the conventional cell.", "The remaining notes are on the crystal's structure and ground state.", "r²SCAN binds monovalent Cu in oxides too weakly against divalent Cu and the metal, by about 0.1 eV for each Cu atom in our test against measurement. So it makes Cu₂O unstable against CuO and Cu, though the real one is stable."], "values": {"band_gap_eV": 3.85, "gap_type": "indirect, but nearly direct", "valence_top_at": "zone-boundary point k = (0.5, 0, 0.5)", "conduction_bottom_at": "zone-boundary point k = (0, 0.5, 1)", "least_direct_gap_eV": 3.86, "least_direct_gap_at": "zone-boundary point k = (0, 0.5, 1)", "band_gap_with_spin_orbit_eV": 3.83}, "structure": {"cell": {"a": 4.224, "c": 25.057}, "sites": [["Ba", "6c", 0, 0, 0.2329], ["Cu", "3a", 0, 0, 0], ["O", "6c", 0, 0, 0.0714], ["F", "3b", 0, 0, 0.5]], "relaxed_in": "r²SCAN", "starting_structure": "a calculated one, made by putting other elements into a structure from the Materials Project or the Crystallography Open Database and relaxing it with the learned potential PET-OMat"}, "ground_state": {"method": "r²SCAN", "program": "dft", "energy_above_hull_meV_per_atom": 23, "band_gap_eV": 2.54, "magnetic_order": "none"}, "notes_on_the_results": {"notes": ["The gap with spin–orbit coupling is HSE06's, less the 0.02 eV that the coupling takes from the gap in r²SCAN on this structure."]}, "run_times": {"this_property": ["HSE06 single point with band energies (6 atoms, 100 k-points, bands at 3 k-points): 14 s on 16 vCPUs (AMD EPYC).", "r²SCAN+SOC single point with band energies (6 atoms, 100 k-points, with a search for the band edges over many further k-points): 6 s on 16 vCPUs (AMD EPYC).", "Together these used 5.3 vCPU-minutes.", "Of these, the runs added for a study of the band edges with spin–orbit coupling (methods run: r²SCAN+SOC) used 96 vCPU-seconds.", "A calculation may also rest on runs that weren't added for it."]}}